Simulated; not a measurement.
{"formula": "SrCoNbO5", "space_group": "C2/c", "property": "altermagnetism and spin splitting", "method": {"name": "r²SCAN+U (U = 2.3 eV on Co)", "program": "dft", "known_error": "Its classing of a given order agreed with a second analysis for all 137 antiferromagnets in our tests, so it is as sure as the calculated order and structure."}, "notes": ["The remaining notes are on the crystal's structure and ground state.", "In our tests on oxides, the gap in r²SCAN with a U missed measured ones by 0.5 eV on average, and was about as often too wide as too narrow.", "r²SCAN+U can choose the wrong magnetic order, or give one to a crystal that really has none."], "values": {"is_altermagnet": false, "largest_spin_moment_within_a_sphere_μB": 2.84}, "structure": {"cell": {"a": 6.716, "b": 9.373, "c": 7.457, "beta": 112.06}, "sites": [["Sr", "4e", 0, 0.3293, 0.25], ["Co", "4e", 0, 0.6809, 0.25], ["Nb", "4a", 0, 0, 0], ["O", "4e", 0, 0.0634, 0.25], ["O", "8f", 0.0901, 0.1979, 0.5976], ["O", "8f", 0.1915, 0.4457, 0.9189]], "relaxed_in": "r²SCAN+U (U = 2.3 eV on Co)", "starting_structure": "a calculated one from the Alexandria database"}, "ground_state": {"method": "r²SCAN+U", "program": "dft", "energy_above_hull_meV_per_atom": 82, "magnetic_order": "antiferromagnetic"}, "notes_on_the_results": {"notes": ["In the calculated order, spins are parallel out to 4.18 Å, and opposed in all of the Co–Co pairs at 5.04 Å and in all at 5.77 Å. The real crystal's pattern can be another.", "It isn't an altermagnet, since a translation takes one spin's atoms to the other's, which makes the two spins' bands the same at every k-point. None of the orders that were searched is one."]}}